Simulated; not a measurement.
{"formula": "SmVO3", "space_group": "Pnma", "property": "surface energy and band edges", "of": {"face": "(0 1 0)", "terminations": ["SmO, with O at 1.52 Å beneath it as cut", "O, with V at 0.39 Å beneath it as cut"]}, "method": {"name": "r²SCAN+U (U = 1 eV on V) on a slab", "program": "our DFT code"}, "notes": ["The cut breaks 19.7 Sm–O (2.35 to 2.70 Å) and 6.6 V–O (1.99 Å) bonds per nm², for the two new faces together.", "The slab's two sides differ, so its energy and stress are their means, and any pair of numbers is in the order of the terminations.", "With a U, the d or f electrons at a face may have several states, and no other was sought.", "The slab is bare and stoichiometric. A learned potential (PET-OMat) chose its cut.", "The remaining notes are on the crystal's structure and ground state.", "Sm is calculated as trivalent, with its 4f electrons held in the core, so their moment and levels are left out. Its PAW file is pslibrary's, regenerated with an added f projector that was set by agreement with VASP.", "Sm's empty 4f level may really lie below the conduction band, and narrow the gap.", "In our tests on oxides, the gap in r²SCAN with a U missed measured ones by 0.5 eV on average, and was about as often too wide as too narrow.", "r²SCAN+U can choose the wrong magnetic order, or give one to a crystal that really has none."], "caution": "Some of these results are doubtful; see the notes after them.", "structure": {"cell": {"a": 5.644, "b": 7.635, "c": 5.398}, "sites": [["Sm", "4c", 0.0628, 0.25, 0.4809], ["V", "4a", 0, 0, 0], ["O", "4c", 0.4714, 0.25, 0.5988], ["O", "8d", 0.2077, 0.5513, 0.693]], "relaxed_in": "r²SCAN+U (U = 1 eV on V)", "starting_structure": "a calculated one from the Materials Project", "slab": {"atoms": 60, "thickness_A": 22.9, "surface_cell": {"a": 5.4, "b": 5.64, "gamma": 90.0}}}, "values": {"mean_surface_energy_J_per_m2": null, "ionisation_energy_eV": null, "electron_affinity_eV": null}, "ground_state": {"method": "r²SCAN+U", "program": "our DFT code", "energy_above_hull_meV_per_atom": 0, "magnetic_order_without_4f_moments": "antiferromagnetic"}, "notes_on_the_results": {"notes": ["As cut, the slab has an electric field inside, from a polar cut or from charge that passes between its sides, and it wasn't relaxed. Another termination of this face needn't have one. Such a field tilts a slab's levels, and makes its energy depend on its thickness. So its figures are unreliable, and none is given as a value."], "on_the_method": {"known_error": "None applies, since it gives no value."}}, "run_times": {"this_property": ["The learned potential PET-OMat, first guess at the structure, which DFT may not use (20 atoms): 7 s on 4 vCPUs (Intel Xeon).", "The learned potential PET-OMat, screening and relaxations of candidate slabs, 5 runs: from 59 s (at most 96 atoms, 1 face) to 3.6 min (at most 96 atoms, 11 faces) on 16 vCPUs (AMD EPYC), summing to 10 min.", "Our DFT code, r²SCAN+U relaxation in a fixed cell, 8 runs (spin-polarised): from 46 s (20 atoms, 60 k-points, 5 steps) to 3.9 min (60 atoms, 9 k-points, cell with vacuum, 6 steps) on 16 vCPUs (Intel Xeon), summing to 20 min.", "Our DFT code, r²SCAN+U single point, 15 runs (spin-polarised): from 11 s (20 atoms, 60 k-points) to 26 min (60 atoms, 110 k-points, cell with vacuum) on 16 vCPUs (Intel Xeon), summing to 51 min.", "Our DFT code, r²SCAN+U single point with band energies, 2 runs (60 atoms, 12 k-points, bands at 29 k-points, spin-polarised, cell with vacuum): 2.8 to 6.4 min each on 16 vCPUs (Intel Xeon).", "Our DFT code, r²SCAN+U single point with band energies (20 atoms, 36 k-points, bands at 1 k-point, spin-polarised): 40 s on 4 vCPUs (Intel Xeon).", "Our DFT code, HSE06 single point with band energies (20 atoms, 36 k-points, bands at 4 k-points, spin-polarised): 8.3 min on 16 vCPUs (Intel Xeon).", "Our DFT code, HSE06 single point, 2 runs (40 atoms, 6 k-points, spin-polarised, cell with vacuum): 82 to 91 min each on 16 vCPUs (Intel Xeon).", "Together these used 73 vCPU-hours.", "These runs were for 4 cuts of its faces together."]}}